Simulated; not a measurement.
{"formula": "KNbO3", "space_group": "P4mm", "property": "infrared spectrum", "method": {"name": "r²SCAN, from the harmonic vibrations at Γ and the Born charges", "program": "dft", "known_error": "In our tests of r²SCAN on 200 measured infrared and Raman lines of 41 crystals, half of the frequencies were within 1.6% and nine in ten within 7%, soft ones worst, but no intensity was compared with a measurement."}, "notes": ["By symmetry, the optical modes are B1, seen in Raman spectra alone; and 3A1 + 4E, seen in both Raman and infrared spectra.", "Only a few kinds of bond are examined in naming a mode's motion, so it may also stretch others.", "The lines are at their harmonic, transverse frequencies, and a negative one is imaginary. Stability away from Γ wasn't calculated. Intensities are areas, averaged over directions and for a mole of the formula as it's written. A relative one has the largest as 100, and is null where symmetry forbids the line. Brackets give the direction of the field that is absorbed. Only the main shares of the kinetic energy are given.", "The remaining notes are on the crystal's structure and ground state.", "The gap in r²SCAN is typically 20 to 30% too narrow, by our tests."], "caution": "Some of these results are doubtful; see the notes after them.", "structure": {"cell": {"a": 3.975, "c": 4.107}, "sites": [["K", "1a", 0, 0, 0], ["Nb", "1b", 0.5, 0.5, 0.4829], ["O", "1b", 0.5, 0.5, 0.0337], ["O", "2c", 0.5, 0, 0.5269]], "relaxed_in": "r²SCAN", "starting_structure": "a calculated one from the Materials Project"}, "values": {"infrared_active_lines": 7, "strongest_line_cm-1": null, "as_calculated_for_the_unstable_structure": {"strongest_line_cm-1": null, "its_intensity_km_per_mol": null, "total_intensity_km_per_mol": 10216, "highest_polar_longitudinal_frequency_cm-1": 839, "lines": [{"frequency_cm-1": -124, "symmetry": "E (⊥ c)", "relative_intensity": 100, "raman_active": true, "kinetic_energy": "O 63%, Nb 36%", "motion": "stretches Nb–O"}, {"frequency_cm-1": 185, "symmetry": "A1 (∥ c)", "relative_intensity": 0, "raman_active": true, "kinetic_energy": "K 78%"}, {"frequency_cm-1": 189, "symmetry": "E (⊥ c)", "relative_intensity": 3, "raman_active": true, "kinetic_energy": "K 78%"}, {"frequency_cm-1": 275, "symmetry": "B1", "relative_intensity": null, "raman_active": true, "kinetic_energy": "O 100%"}, {"frequency_cm-1": 277, "symmetry": "E (⊥ c)", "relative_intensity": 1, "raman_active": true, "kinetic_energy": "O 99%"}, {"frequency_cm-1": 321, "symmetry": "A1 (∥ c)", "relative_intensity": 15, "raman_active": true, "kinetic_energy": "O 70%, Nb 30%"}, {"frequency_cm-1": 494, "symmetry": "E (⊥ c)", "relative_intensity": 27, "raman_active": true, "kinetic_energy": "O 100%", "motion": "stretches Nb–O"}, {"frequency_cm-1": 618, "symmetry": "A1 (∥ c)", "relative_intensity": 22, "raman_active": true, "kinetic_energy": "O 96%", "motion": "stretches Nb–O"}]}}, "measured": ["The measured highest Raman-active phonon that isn't an LO mode is about 602 cm⁻¹, at room temperature, by Raman scattering, on a polycrystal, for the crystal whose published structure has space group Amm2 (Zhang et al., Nanomaterials, 2021).", "A measured frequency includes anharmonicity, which a harmonic one leaves out, and a mode that the measurement doesn't see can lie higher."], "ground_state": {"method": "r²SCAN", "program": "dft", "energy_above_hull_meV_per_atom": 0, "magnetic_order": "none"}, "notes_on_the_results": {"notes": ["The mode at 124i cm⁻¹ would give the strongest line if its frequency were real. No line or strength counts as a value, since the structure is unstable.", "The Born charges, as means over directions and each element's atoms, are 1.14 for K, 8.11 for Nb and −3.09 for O. A line's dipole needn't follow from the mean Born charges, since their principal values run from −6.79 to −1.39 for O.", "An imaginary frequency means that in r²SCAN the crystal would distort along that vibration. Moving the atoms along the vibration at 124i cm⁻¹ would lower the space group to Cm or Pm, or further, depending on how its components are combined."]}, "run_times": {"this_property": ["r²SCAN DFPT Γ-point phonons, permittivity and Born charges with their ground state (5 atoms, 250 k-points, further k-points of its own for the field's response): 38 s on 4 vCPUs (Intel Xeon)."]}}